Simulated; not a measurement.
{"formula": "SrIn6Sn2", "space_group": "P4/mmm", "property": "relaxed structure and formation energy", "method": {"name": "r²SCAN", "program": "dft", "known_error": "On alloys and other crystals with few anions or none in our tests, it missed measured formation enthalpies by 0.05 eV per atom and volumes by 1.5% on average. Its competing phases and elements may have used any of our builds. Put on one zero, their energies agreed within 0.13 meV per atom in nine of ten, but about one magnetic run in fifty ended in another state."}, "notes": ["The values with spin–orbit coupling rest on a further run, with no atom moved. All the others leave it out.", "The hull is built from a list of measured and predicted phases of these elements, in the same method. Most of those were relaxed by a learned potential and then loosely by DFT, which in a few left the potential's cell as it was.", "The states at the Fermi level are averaged over about 0.1 eV.", "A label such as In1 counts that element's sites, in the structure's order.", "The formation energy is relative to fcc Sr (ferromagnetic in r²SCAN, unlike the real metal; the moments lower that metal by about 8 meV per Sr atom), tetragonal In and grey Sn.", "r²SCAN puts grey tin, the reference for Sn, about 0.1 eV per atom too far below white tin, the metal (against the real difference in Mehl et al., arXiv:2010.07168). So a metal's formation energy can be about 0.1 eV too high for each Sn atom, as our fit to measured intermetallics also finds, with a wide scatter. That changes its energy above the hull only where elemental Sn is a competing phase."], "caution": "Some of these results are doubtful; see the notes after them.", "structure": {"cell": {"a": 4.6, "c": 12.237}, "sites": [["Sr", "1a", 0, 0, 0], ["In", "1b", 0, 0, 0.5], ["In", "1d", 0.5, 0.5, 0.5], ["In", "4i", 0, 0.5, 0.2892], ["Sn", "2h", 0.5, 0.5, 0.1205]], "relaxed_in": "r²SCAN", "before_relaxation": {"source": "a calculated one from the Alexandria database", "space_group": "P4/mmm", "cell": {"a": 4.599, "c": 12.549}, "sites": [["Sr", "1a", 0, 0, 0], ["In", "1b", 0, 0, 0.5], ["In", "1d", 0.5, 0.5, 0.5], ["In", "4i", 0, 0.5, 0.2898], ["Sn", "2h", 0.5, 0.5, 0.1199]]}}, "values": {"formation_energy_eV_per_atom": -0.155, "energy_above_hull_meV_per_atom": 76, "cohesive_energy_eV_per_atom": 2.68, "band_gap_eV": 0.0, "states_at_fermi_level_per_eV_per_atom": 0.41, "unenhanced_sommerfeld_coefficient_mJ_per_K2_per_mol_of_atoms": 0.98, "density_g_per_cm3": 6.5, "volume_Å3_per_atom": 28.77, "magnetic_order": "none", "formation_energy_with_spin_orbit_eV_per_atom": -0.156, "band_gap_with_spin_orbit_eV": 0.0, "states_at_fermi_level_with_spin_orbit_per_eV_per_atom": 0.41, "dimensions_of_bonding": 3, "is_polar": false, "nearest_neighbours_Å": {"Sn–Sn": 2.95, "In–Sn": 3.09, "In–In": 3.25, "Sr–Sn": 3.57}, "neighbours": {"Sr": "8 Sn at 3.57 Å", "In1": "12 In (4 at 3.25 and 8 at 3.46 Å) [cuboctahedron]", "In2": "12 In (4 at 3.25 and 8 at 3.46 Å) [cuboctahedron]", "In3": "2 Sn at 3.09 Å and 8 In (4 at 3.25 and 4 at 3.46 Å)", "Sn": "1 Sn at 2.95 Å, 4 In at 3.09 Å and 4 Sr at 3.57 Å"}, "lowest_mixture_of_other_formulas": [{"formula": "SrIn6", "space_group": "P4/nbm", "share_of_atoms": 0.778, "formation_energy_eV_per_atom": -0.297, "structure_is_from": "Alexandria"}, {"formula": "Sn", "share_of_atoms": 0.222}], "energy_above_that_mixture_meV_per_atom": 76}, "notes_on_the_results": {"notes": ["DFT reaches this structure both by itself and after a learned potential has taken the relaxation's first steps. No distortion of lower symmetry was looked for, except any that an order of spins or orbitals brings, so the crystal may be unstable against one.", "Another structure of this formula, one from Alexandria in space group P-3m1, lies 17 meV per atom below the crystal. That structure has a formation energy of −0.172 eV per atom and 27.8 Å³ per atom, and is listed with 9 atoms in its primitive cell. On its own mesh of k-points, that structure's gap is zero in r²SCAN.", "No moments survive from a start with parallel spins."]}, "run_times": {"relaxation_and_ground_state": ["The learned potential PET-MAD, first guess at the structure, which DFT may not use (9 atoms): 12 s on 4 vCPUs (Intel Xeon).", "r²SCAN single point, 4 runs (9 atoms): from 10 s (32 k-points, spin-polarised) to 23 s (128 k-points, spin-polarised, light settings) on 4 vCPUs (Intel Xeon), summing to 61 s.", "r²SCAN relaxation, 4 runs (9 atoms): from 21 s (144 k-points, 2 steps) to 66 s (144 k-points, 11 steps) on 4 vCPUs (Intel Xeon), summing to 2.6 min.", "r²SCAN relaxation (9 atoms, 384 k-points, 8 steps): 24 s on 16 vCPUs (Intel Xeon).", "r²SCAN single point with band energies (9 atoms, 196 k-points, bands at 101 k-points): 13 s on 16 vCPUs (Intel Xeon).", "r²SCAN single point with density of states (9 atoms, 147 k-points, 1,176-point k-mesh for the density of states): 5 s on 16 vCPUs (AMD EPYC).", "r²SCAN+SOC single point with density of states (9 atoms, 147 k-points, 1,176-point k-mesh for the density of states): 85 s on 16 vCPUs (Intel Xeon).", "Together these used 49 vCPU-minutes."]}}